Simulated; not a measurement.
{"formula": "Bi3Ga5O12", "space_group": "Ia-3d", "property": "lattice thermal conductivity", "of": {"temperature_K": 300}, "method": {"name": "the phonons' Boltzmann equation with three-phonon, four-phonon and isotope scattering, and wave-like tunnelling between branches, on forces from r²SCAN", "program": "The DFT code, phono3py 4.13 and FourPhonon 1.3, with our own scripts for the force constants", "known_error": "In our test of r²SCAN near 300 K on 7 crystals with such strongly damped phonons, it was typically a factor of 1.4 from the measured value, and mostly too low."}, "notes": ["The crystal is taken as perfectly ordered, and any mixing of its elements on one kind of site, as in a solid solution, would usually lower the conductivity, and greatly if their masses differ widely.", "The conductivity is a mean over directions, for the perfect lattice as it is at 0 K, whether or not that survives to this temperature.", "The force constants were fitted to the forces in 18 randomly displaced supercells, with Born charges found by perturbation theory with r²SCAN.", "The strongest bonds set the cubic forces' share, which says little of a loosely held atom.", "The carriers' medians are weighted by the heat that each mode carries, and that of the free path needn't be the product of the other two. These medians follow whichever modes still carry the heat, so more scattering can raise them.", "Branches are counted from the lowest at each wavevector.", "The phonons' mesh has 125 wavevectors, and a listed mode's share of the heat is that of all its equivalent wavevectors together. The modes nearest Γ also stand for the longer waves that the mesh misses, so their shares, and those of the lowest frequencies, depend on the mesh. The four-phonon rates are sampled at random, so the lifetime and share of a mode that is scattered mostly that way can be far off.", "Tunnelling between branches is in the conductivity, and is left out of the shares of the heat and of the medians.", "Wavevectors q are in the reciprocal axes of the conventional cell.", "The vibrations are calculated without spin–orbit coupling, which can shift them with such heavy atoms.", "The remaining notes are on the crystal's structure and ground state.", "With spin–orbit coupling a gap in r²SCAN is usually too narrow, so it needn't be nearer the real one than the gap without."], "caution": "Some of these results are doubtful; see the notes after them.", "structure": {"cell": {"a": 12.534}, "sites": [["Bi", "24c", 0.125, 0, 0.25], ["Ga", "16a", 0, 0, 0], ["Ga", "24d", 0.375, 0, 0.25], ["O", "96h", 0.0311, 0.0514, 0.6478]], "relaxed_in": "r²SCAN", "starting_structure": "a calculated one from the Alexandria database"}, "values": {"conductivity_W_per_m_K": 1.5, "isotopically_pure_conductivity_W_per_m_K": 1.5, "conductivity_in_100_nm_grains_W_per_m_K": 1.3, "frequency_below_which_heat_is_carried_in_100_nm_grains_cm-1": {"50%": 60, "90%": 265}, "percent_of_heat_by_the_lowest_three_branches_in_100_nm_grains": 44, "lattice_thermal_diffusivity_mm2_per_s": 0.56, "isochoric_heat_capacity_MJ_per_m3_K": 2.68, "heat_carriers": {"median_free_path_nm": 18, "median_speed_km_per_s": 2.7, "median_lifetime_ps": 6.9, "percent_of_heat_capacity_that_carries_half_the_heat": 0.18}, "frequency_below_which_heat_is_carried_cm-1": {"50%": 35, "90%": 223}, "percent_of_heat_by_frequency_cm-1": {"0 to 50": 57, "50 to 100": 17, "100 to 150": 9, "150 to 200": 5, "200 to 250": 3, "250 to 300": 3, "300 to 350": 2, "over 350": 4}, "percent_of_heat_by_branch": {"1": 31, "2": 23, "3": 2, "4": 0, "5": 0, "6": 0, "7 to 240": 43}, "modes_that_carry_the_most_heat": [{"branch": 1, "at": "q = (1/5, 1/5, 0)", "equivalent_wavevectors": 12, "frequency_cm-1": 22, "speed_km_per_s": 2.7, "lifetime_ps": 32, "percent_of_heat": 25.0}, {"branch": 2, "at": "q = (1/5, 1/5, 0)", "equivalent_wavevectors": 12, "frequency_cm-1": 22, "speed_km_per_s": 2.8, "lifetime_ps": 19, "percent_of_heat": 15.8}, {"branch": 2, "at": "q = (2/5, 1/5, 1/5)", "equivalent_wavevectors": 24, "frequency_cm-1": 35, "speed_km_per_s": 1.9, "lifetime_ps": 8.3, "percent_of_heat": 4.7}, {"branch": 15, "at": "q = (2/5, 0, 0)", "equivalent_wavevectors": 6, "frequency_cm-1": 60, "speed_km_per_s": 4.0, "lifetime_ps": 6.3, "percent_of_heat": 4.4}, {"branch": 1, "at": "q = (2/5, 1/5, 1/5)", "equivalent_wavevectors": 24, "frequency_cm-1": 34, "speed_km_per_s": 1.7, "lifetime_ps": 6.5, "percent_of_heat": 3.1}, {"branch": 20, "at": "q = (2/5, 1/5, 1/5)", "equivalent_wavevectors": 24, "frequency_cm-1": 72, "speed_km_per_s": 3.3, "lifetime_ps": 1.7, "percent_of_heat": 3.0}, {"branch": 2, "at": "q = (2/5, 0, 0)", "equivalent_wavevectors": 6, "frequency_cm-1": 29, "speed_km_per_s": 2.2, "lifetime_ps": 14, "percent_of_heat": 2.9}, {"branch": 1, "at": "q = (2/5, 0, 0)", "equivalent_wavevectors": 6, "frequency_cm-1": 29, "speed_km_per_s": 2.2, "lifetime_ps": 14, "percent_of_heat": 2.9}], "heat_capacity_weighted_anharmonic_linewidth_percent_of_frequency": 5.7, "cubic_forces_at_classical_thermal_displacements_percent_of_harmonic": 15, "four_phonon_percent_of_heat_carrying_phonons_scattering": 17, "tunnelling_percent_of_conductivity": 55}, "ground_state": {"method": "r²SCAN", "program": "dft", "energy_above_hull_meV_per_atom": 25, "magnetic_order": "none"}, "notes_on_the_results": {"notes": ["The conductivity would be 15% higher without four-phonon scattering, and unchanged in the relaxation-time approximation.", "Our own correction for the longest sound waves, which phono3py's mesh samples poorly, gives 9% of the conductivity.", "The grains' walls are taken to scatter every phonon. The conductivity in grains includes 0.82 W/(m K) of tunnelling, which was calculated again with the walls' scattering added to the modes' widths.", "Tunnelling isn't calculated again for the mean values without four-phonon scattering and with one isotope of each element, but is held at 0.82 W/(m K).", "By the fitted force constants, the lowest optical mode at Γ is 46 cm⁻¹, with 94% of its kinetic energy on Bi; and the lowest mode of the waves that double the cell, at N, is 37 cm⁻¹, moving the atoms mostly across the wavevector, with 95% of its kinetic energy on Bi. Under 40 cm⁻¹ the fit can be off by tens of cm⁻¹, and can hide a weak instability. A mode can be low because its atoms are heavy, so these shares needn't show which atom is held most loosely.", "At 300 K its phonons are strongly damped. Heat then also shifts their frequencies, which is left out, and can change the value by a third or more.", "A separate calculation of its harmonic spectrum, by frozen waves, found no imaginary mode at its own wavevectors.", "The remaining notes are on the crystal's structure and ground state.", "The ground state's band edges weren't searched for again with spin–orbit coupling, so its gap with that may be too wide.", "Without spin–orbit coupling, a wide gap in r²SCAN of an oxide of Bi is typically within about 10% of the measured edge of absorption."]}, "run_times": {"this_property": ["Drawing of randomly displaced supercells: 5 s on 4 vCPUs (AMD EPYC).", "r²SCAN single point, 22 runs: from 37 s (240 atoms, 2 k-points) to 2.5 min (400 atoms, 2 k-points) on 16 vCPUs, summing to 29 min.", "r²SCAN DFPT permittivity and Born charges with their ground state (80 atoms, 3×3×3 k-mesh, further k-points of its own for the field's response): 48 s on 16 vCPUs (AMD EPYC).", "phono3py and FourPhonon, phonon Boltzmann transport with three-phonon scattering and randomly sampled four-phonon processes, after a fit of force constants to given forces (80 atoms, 125 three-phonon q-points): 14 min on 16 vCPUs (AMD EPYC).", "Together these used 12 vCPU-hours."]}}